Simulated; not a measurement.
{"formula": "In2Ta3Cl9", "space_group": "C2/m", "property": "self-trapping of a carrier as a small polaron", "of": {"carrier": "hole"}, "method": {"name": "r²SCAN+rVV10 supercell at one k-point, searched from several distortions in PBEsol, with the carrier's self-interaction avoided by taking its energy from an orbital of the distorted, neutral cell and its forces from a run with a twentieth of it, and corrected for the cell's size", "program": "VASP 6.6.1, with our DFT code for the permittivities, and pydefect 0.10.1 for the correction", "known_error": "In 34 cases in oxides and halides, of which only three were free holes, it agreed with measurement on whether a carrier traps itself."}, "notes": ["The supercell has 56 atoms, and its images lie 11.1 Å apart. In that cell, at one mean-value k-point, away from Γ, VASP relaxed six starting distortions with PBEsol, and then with r²SCAN+rVV10 the lowest that stayed localised. In r²SCAN+rVV10, at that k-point, the undistorted cell's highest filled orbital is 68% on Ta and 27% on Cl, counting only what lies within spheres about the atoms. The hole's level is the energy of the highest filled orbital of the distorted, neutral cell.", "The remaining notes are on the crystal's structure and ground state.", "The gap of a halide in r²SCAN+rVV10 is typically 25 to 35% too narrow, by our tests.", "With spin–orbit coupling a gap in r²SCAN+rVV10 is usually too narrow, so it needn't be nearer the real one than the gap without."], "caution": "Some of these results are doubtful; see the notes after them.", "structure": {"cell": {"a": 11.067, "b": 14.834, "c": 9.483, "beta": 117.2}, "sites": [["In", "8j", 0.1007, 0.1477, 0.34], ["Ta", "4i", 0.3992, 0, 0.1345], ["Ta", "8j", 0.1274, 0.4035, 0.1417], ["Cl", "4g", 0, 0.2686, 0], ["Cl", "4i", 0.1908, 0, 0.6609], ["Cl", "4i", 0.2698, 0, 0.3022], ["Cl", "8j", 0.033, 0.3838, 0.3294], ["Cl", "8j", 0.2096, 0.2218, 0.6745], ["Cl", "8j", 0.2288, 0.1163, 0.9908]], "relaxed_in": "r²SCAN+rVV10", "starting_structure": "a calculated one from the Materials Project"}, "values": {"trapping_energy_eV": null}, "ground_state": {"method": "r²SCAN+rVV10", "program": "our DFT code", "energy_above_hull_meV_per_atom": 0, "magnetic_order": "none"}, "notes_on_the_results": {"notes": ["The numbers below aren't settled, and the hole may not be trapped at all, since it is spread over many atoms, and bound only by the correction for the cell's size.", "The hole may trap itself, but gains only 0.15 eV over a free one at the valence-band top, which is within this method's error. Its level lies 0.44 eV above that edge, and the distortion costs 0.29 eV of that.", "11% of its orbital is on one Ta, with 53% in all on five more Ta nearby. The first Ta's 5 bonds to Cl, of 2.46 to 2.62 Å, shorten by 0.02 Å, and its 4 bonds to Ta, of 2.88 Å, lengthen by 0.03 Å.", "These energies already include pydefect's correction for the cell's small size, mostly for the ions' polarisation beyond it. It lowers the hole's energy by 0.16 eV and deepens its level by 0.34 eV, but those parts depend on the supercell, and only the totals belong to the crystal. The correction uses a high-frequency permittivity of 4.9 to 5.1 by axis, and a static permittivity of 9.7 to 12.4 by axis.", "Starting from a distortion around Cl didn't leave the hole there in PBEsol. Spin–orbit coupling is left out, which on Ta could change the trapping energy by a tenth of an eV or more.", "Hopping barrier: not settled, since the carrier's equivalent sites lie too far apart for this cell."]}, "run_times": {"this_property": ["Our DFT code, r²SCAN single point (28 atoms, 16 k-points): 22 s on 4 vCPUs (AMD EPYC).", "Our DFT code, r²SCAN single point (28 atoms, 60 k-points): 17 s on 16 vCPUs (AMD EPYC).", "Our DFT code, r²SCAN single point with band energies, 2 runs (28 atoms, 16 k-points): 15 s (bands at 15 k-points) and 21 s (bands at 45 k-points) on 16 vCPUs (AMD EPYC).", "Our DFT code, r²SCAN DFPT Γ-point phonons, permittivity and Born charges with their ground state (28 atoms, 36 k-points, further k-points of its own for the field's response): 3.1 min on 16 vCPUs (AMD EPYC).", "pydefect, finite-size charge corrections, 6 runs: 3 to 4 s each on 4 vCPUs (AMD EPYC), summing to 20 s."]}}